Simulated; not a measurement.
{"formula": "CaLa3In2", "space_group": "Pmma", "property": "relaxed structure and formation energy", "method": {"name": "r²SCAN", "program": "dft", "known_error": "On alloys and other crystals with few anions or none in our tests, it missed measured formation enthalpies by 0.05 eV per atom and volumes by 1.5% on average. Its competing phases and elements may have used any of our builds. Put on one zero, their energies agreed within 0.13 meV per atom in nine of ten, but about one magnetic run in fifty ended in another state."}, "notes": ["A learned potential took the relaxation's first steps, and DFT finished it. No distortion of lower symmetry was looked for, except any that an order of spins or orbitals brings, so the crystal may be unstable against one.", "The hull is built from a list of measured and predicted phases of these elements, in the same method. Most of those were relaxed by a learned potential and then loosely by DFT, which in a few left the potential's cell as it was.", "The states at the Fermi level are averaged over about 0.1 eV.", "A label such as Ca1 counts that element's sites, in the structure's order.", "The formation energy is relative to fcc Ca, double hcp La and tetragonal In.", "r²SCAN can give a metal moments that are too large, or that the real one lacks, and can choose the wrong order."], "structure": {"cell": {"a": 7.071, "b": 5.664, "c": 19.617}, "sites": [["Ca", "2a", 0, 0, 0], ["Ca", "2c", 0, 0, 0.5], ["La", "2e", 0.25, 0, 0.3317], ["La", "2e", 0.25, 0, 0.8355], ["La", "2f", 0.25, 0.5, 0.0853], ["La", "2f", 0.25, 0.5, 0.5798], ["La", "4j", 0.0258, 0.5, 0.7494], ["In", "2e", 0.25, 0, 0.1656], ["In", "2e", 0.25, 0, 0.6651], ["In", "2f", 0.25, 0.5, 0.4156], ["In", "2f", 0.25, 0.5, 0.9192]], "relaxed_in": "r²SCAN", "before_relaxation": {"source": "a calculated one from the Alexandria database", "space_group": "Pmma", "cell": {"a": 7.076, "b": 5.632, "c": 9.809}, "sites": [["Ca", "2a", 0, 0, 0], ["La", "2d", 0, 0.5, 0.5], ["La", "2e", 0.25, 0, 0.3335], ["La", "2f", 0.25, 0.5, 0.8347], ["In", "2e", 0.25, 0, 0.6679], ["In", "2f", 0.25, 0.5, 0.1648]]}}, "values": {"formation_energy_eV_per_atom": -0.529, "energy_above_hull_meV_per_atom": 3, "cohesive_energy_eV_per_atom": 3.64, "band_gap_eV": 0.0, "states_at_fermi_level_per_eV_per_atom": 0.36, "unenhanced_sommerfeld_coefficient_mJ_per_K2_per_mol_of_atoms": 0.84, "density_g_per_cm3": 5.8, "volume_Å3_per_atom": 32.74, "magnetic_order": "ferromagnetic", "kind_of_order_is_decided_in_this_method": true, "net_moment_μB_per_formula_unit": 0.98, "dimensions_of_bonding": 3, "is_polar": false, "nearest_neighbours_Å": {"La–La": 3.17, "La–In": 3.22, "Ca–Ca": 3.54}, "neighbours": {"Ca1 and Ca2": "2 Ca at 3.54 Å, 6 La at 3.68 to 3.75 Å and 6 In at 3.69 to 3.73 Å", "La1 and La2": "5 In at 3.26 to 3.54 Å, 2 Ca at 3.68 to 3.75 Å and 4 La at 3.66 to 3.79 Å", "La3 and La4": "5 In at 3.22 to 3.54 Å, 4 Ca at 3.69 to 3.73 Å and 2 La at 3.68 to 3.78 Å", "La5": "8 La (1 at 3.17 and 7 at 3.66 to 3.90 Å) and 6 In at 3.64 to 3.82 Å", "In1": "9 La at 3.24 to 3.82 Å and 2 Ca at 3.70 Å", "In2": "9 La at 3.29 to 3.64 Å and 2 Ca at 3.69 Å", "In3 and In4": "7 La at 3.22 to 3.78 Å and 4 Ca at 3.70 to 3.73 Å"}, "lowest_mixture_of_other_formulas": [{"formula": "CaLaIn", "space_group": "P6_3/mmc", "share_of_atoms": 0.5, "formation_energy_eV_per_atom": -0.569, "structure_is_from": "OQMD"}, {"formula": "La5In3", "space_group": "I4/mcm", "share_of_atoms": 0.333, "formation_energy_eV_per_atom": -0.547, "structure_is_by_analogy": true}, {"formula": "La3In", "space_group": "P6_3/mmc", "share_of_atoms": 0.167, "formation_energy_eV_per_atom": -0.392, "structure_is_by_analogy": true}], "energy_above_that_mixture_meV_per_atom": 3}, "notes_on_the_results": {"notes": ["The crystal's relaxation began in space group Pmma with 12 atoms in the primitive cell, and didn't keep that symmetry.", "The La₃In in the mixture lies 6 meV per atom below a measured form, which is in space group Pm-3m (COD 1538828).", "Another structure of this formula, one from Alexandria in space group Pmm2, lies 2 meV per atom above the crystal, which counts as a tie, and has nearly the same volume."]}, "run_times": {"relaxation_and_ground_state": ["The learned potential PET-MAD, first guess at the structure, which DFT may not use (12 atoms): 11 s on 4 vCPUs (AMD EPYC).", "r²SCAN single point, 6 runs (12 atoms): from 17 s (80 k-points, light settings) to 47 s (96 k-points, spin-polarised, light settings) on 4 vCPUs (AMD EPYC), summing to 3.4 min.", "r²SCAN single point, 21 runs (spin-polarised): from 13 s (12 atoms, 100 k-points, light settings) to 2.4 min (48 atoms, 64 k-points) on 16 vCPUs (AMD EPYC), summing to 16 min.", "r²SCAN relaxation, 5 runs (spin-polarised): from 38 s (12 atoms, 96 k-points, 5 steps) to 5.0 min (48 atoms, 64 k-points, 9 steps) on 16 vCPUs (AMD EPYC), summing to 10 min.", "r²SCAN single point (12 atoms, 80 k-points, spin-polarised, light settings): 58 s on 16 vCPUs (AMD EPYC).", "r²SCAN single point with band energies (24 atoms, 112 k-points, bands at 84 k-points, spin-polarised): 2.8 min on 16 vCPUs (AMD EPYC).", "Together these used 8.3 vCPU-hours."]}}